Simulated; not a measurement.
{"formula": "Zn3In2O6", "space_group": "P2_1/m", "property": "band gap", "method": {"name": "HSE06, without phonons or spin–orbit coupling, but for the values that name the coupling", "program": "dft", "known_error": "In our tests on 31 oxides and halides of Zn, Cd, Ga, In, Ge, Sn or Sb, HSE06's gap was nearly always narrower than the measured one, by 0.55 eV on average."}, "notes": ["Coordinates of k are in the reciprocal axes of the conventional cell."], "structure": {"cell": {"a": 5.84, "b": 6.751, "c": 14.114, "beta": 97.89}, "sites": [["Zn", "2e", 0.2312, 0.25, 0.2131], ["Zn", "2e", 0.3548, 0.25, 0.5907], ["Zn", "4f", 0.1343, 0.0009, 0.4097], ["Zn", "4f", 0.2599, 0.5036, 0.7862], ["In", "2a", 0, 0, 0], ["In", "2e", 0.4984, 0.25, 0.9985], ["In", "2e", 0.6306, 0.25, 0.4019], ["In", "2e", 0.7533, 0.25, 0.7665], ["O", "2e", 0.1879, 0.25, 0.0725], ["O", "2e", 0.3001, 0.25, 0.4283], ["O", "2e", 0.3918, 0.25, 0.7465], ["O", "2e", 0.5768, 0.25, 0.2491], ["O", "2e", 0.6956, 0.25, 0.5986], ["O", "2e", 0.8061, 0.25, 0.9201], ["O", "4f", 0.0763, 0.0139, 0.2552], ["O", "4f", 0.1881, 0.0031, 0.5725], ["O", "4f", 0.308, 0.5031, 0.9268]], "relaxed_in": "r²SCAN", "starting_structure": "a calculated one from the Alexandria database"}, "values": {"band_gap_eV": 2.41, "gap_type": "direct", "valence_top_at": "Γ", "conduction_bottom_at": "Γ", "least_direct_gap_eV": 2.41, "band_gap_with_spin_orbit_eV": 2.38}, "measured": ["Measured on In2O3(ZnO)3 (lamellar, wurtzite-type ZnO slabs interspersed with InO3 lamella, R-3m): band gap 2.6 eV."], "ground_state": {"method": "r²SCAN", "program": "dft", "energy_above_hull_meV_per_atom": 40, "band_gap_eV": 1.21, "magnetic_order": "none"}, "notes_on_the_results": {"notes": ["The valence bands are as high at the zone-boundary point k = (0, 0, 0.5), to within 0.01 eV.", "The gap with spin–orbit coupling is HSE06's, less the 0.03 eV that the coupling takes from the gap in r²SCAN on this structure."]}, "run_times": {"this_property": ["HSE06 single point with band energies (44 atoms, 36 k-points, bands at 6 k-points): 73 s on 32 vCPUs (AMD EPYC).", "r²SCAN+SOC single point with band energies (44 atoms, 24 k-points, with a search for the band edges over many further k-points): 48 s on 16 vCPUs (AMD EPYC).", "Together these used 52 vCPU-minutes.", "Of these, the runs added for a study of the band edges with spin–orbit coupling (methods run: r²SCAN+SOC) used 13 vCPU-minutes.", "A calculation may also rest on runs that weren't added for it."]}}